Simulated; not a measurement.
{"formula": "FeCr2Se4", "space_group": "C2/m", "property": "surface energy and band edges", "of": {"face": "(1 1 0)", "termination": "Se, with Cr at 0.38 Å beneath it as cut"}, "method": {"name": "r²SCAN on a slab, with HSE06 for the band edges that are marked so", "program": "dft", "known_error": "Magnets with a gap are untested, and on ten faces of other crystals ionisation energies were on average 0.8 eV too low in r²SCAN and 0.4 eV off in HSE06, and up to 1.7 and 1.1 too low."}, "notes": ["Those differ slightly, which adds to the error of any difference between the runs, and can by itself fail a check.", "The slab was started in the crystal's magnetic order, and no other was tried at the face.", "The band edges are the crystal's own, and leave out the face's states in the gap.", "The moments are sizes, for each element's outermost atoms, however deep those lie. Each is within a sphere whose radius is about 0.4 of its atom's shortest bond, so a change in that bond at the face changes the value by that alone.", "The cut breaks 10.3 Cr–Se (2.51 to 2.59 Å) and 5.1 Fe–Se (2.63 Å) bonds per nm², for the two new faces together.", "The slab's atoms weren't shaken in DFT, so any distortion that orders the orbitals at the face may have been missed. In our tests with a U on six faces whose ions have a choice of orbitals, shaking lowered two surface energies, by 12 and 23%.", "The slab is bare and stoichiometric. A learned potential (PET-OMat) chose its cut and starting positions, from which r²SCAN relaxed it, with its middle held. A reconstruction may have been missed.", "The remaining notes are on the crystal's structure and ground state.", "r²SCAN's large moments can open a gap in a chalcogenide or pnictide of Fe, Co or Ni that is really a metal, as FeSe is, though a real gap may also be over twice as wide.", "r²SCAN can choose the wrong magnetic order, or give one to a crystal that really has none."], "caution": "The crystal's structure or ground state is in some doubt; see the notes after the results.", "structure": {"cell": {"a": 13.468, "b": 3.65, "c": 6.29, "beta": 118.41}, "sites": [["Fe", "2a", 0, 0, 0], ["Cr", "4i", 0.2563, 0, 0.2374], ["Se", "4i", 0.1228, 0, 0.7909], ["Se", "4i", 0.3643, 0, 0.7028]], "relaxed_in": "r²SCAN", "starting_structure": "a calculated one from the Materials Project", "slab": {"atoms": 70, "thickness_A": 17.4, "surface_cell": {"a": 6.92, "b": 11.34, "gamma": 83.3}}}, "values": {"surface_energy_J_per_m2": 0.7, "ionisation_energy_eV": 5.42, "electron_affinity_eV": 4.97, "ionisation_energy_hse06_eV": 5.82, "electron_affinity_hse06_eV": 4.54, "gap_at_face_eV": 0.3, "filled_surface_states_above_valence_top_eV": 0.15, "tensile_surface_stress_averaged_over_directions_N_per_m": 0.6, "outer_atoms_move_out_from_slab_middle_A": {"Se": 0.0}, "moment_within_spheres_of_topmost_atoms_μB": {"Cr": 2.97, "Fe": 3.37}, "their_moment_within_spheres_in_the_crystal_μB": {"Cr": 2.86, "Fe": 3.4}}, "ground_state": {"method": "r²SCAN", "program": "dft", "energy_above_hull_meV_per_atom": 23, "magnetic_order": "antiferromagnetic"}, "notes_on_the_results": {"notes": ["The band edges in HSE06 rest on its gap for the crystal, of 1.28 eV. For the crystal, HSE06 was started in more than one way, since it can stay in whichever state of an open shell it begins with. The run that is given began from a filling of the orbitals that a search in PBEsol+U had found, with a U on the d or f orbitals in its semilocal first stage alone. It ends 1.0 meV per atom below the state that HSE06 reaches from r²SCAN's moments alone, on the same structure, though in another build of the DFT code. Its orbitals have less symmetry than the structure, which wasn't relaxed in that state. A distortion would probably widen the gap, and an edge may lie at only some of the k-points that the structure makes equivalent. Another state of the electrons lies only 1.0 meV per atom above this one in HSE06, and has a gap of about 1.4 eV, so the result hangs on a very small difference in energy.", "In HSE06 the crystal and the slab may have their open shells in different states, so its band edges are less sure. Unlike the crystal's, the slab's run in HSE06 was started only from its moments.", "Another cut of this face gives 0.77 J/m².", "The remaining notes are on the crystal's structure and ground state.", "Against the structure on which the magnetic orders were first compared, the lowest one's relaxation strains the crystal by up to 2.0% and shifts atoms by up to 0.06 Å."]}, "run_times": {"this_property": ["The learned potential PET-OMat, first guess at the structure, which DFT may not use (14 atoms): 11 s on 4 vCPUs (AMD EPYC).", "The learned potential PET-OMat, screening and relaxations of candidate slabs, 3 runs (at most 96 atoms): from 55 s (1 face) to 3.4 min (16 faces) on 16 vCPUs, summing to 5.3 min.", "r²SCAN relaxation in a fixed cell, 11 runs (spin-polarised, cell with vacuum): from 35 s (28 atoms, 14 k-points, 5 steps) to 8.0 min (70 atoms, 8 k-points, 5 steps) on 16 vCPUs, summing to 26 min.", "r²SCAN single point, 20 runs (spin-polarised): from 17 s (14 atoms, 150 k-points) to 10 min (70 atoms, 15 k-points, cell with vacuum) on 16 vCPUs (AMD EPYC), summing to 40 min.", "r²SCAN single point with band energies, 6 runs (spin-polarised): from 14 s (14 atoms, 100 k-points, bands at 1 k-point) to 13 min (70 atoms, 15 k-points, bands at 17 k-points, cell with vacuum) on 16 vCPUs (AMD EPYC), summing to 32 min.", "r²SCAN single point with band energies (14 atoms, 36 k-points, bands at 1 k-point, spin-polarised): 18 s on 4 vCPUs (AMD EPYC).", "HSE06 single point with band energies (14 atoms, 36 k-points, bands at 7 k-points, spin-polarised): 87 s on 16 vCPUs (AMD EPYC).", "PBEsol+U single point (14 atoms, 15 k-points, spin-polarised): 15 s on 4 vCPUs (Intel Xeon).", "PBEsol+U single point (14 atoms, 15 k-points, spin-polarised): 49 s on 16 vCPUs (Intel Xeon).", "PBEsol+U search for the lowest filling of the orbitals (14 atoms, 15 k-points, spin-polarised, light settings): 14 min on 4 vCPUs (Intel Xeon).", "HSE06 single point with band energies, 2 runs (14 atoms, 36 k-points, spin-polarised): 12 min (bands at 2 k-points) and 26 min (bands at 7 k-points) on 16 vCPUs (Intel Xeon).", "HSE06 single point (28 atoms, 10 k-points, spin-polarised, cell with vacuum): 79 min on 16 vCPUs (AMD EPYC).", "HSE06 single point (42 atoms, 6 k-points, spin-polarised, cell with vacuum): 2.8 h on 32 vCPUs (AMD EPYC).", "HSE06 single point, unfinished (28 atoms, 12 k-points, spin-polarised, cell with vacuum): 5.0 h on 16 vCPUs (AMD EPYC).", "HSE06 single point, unfinished (42 atoms, 6 k-points, spin-polarised, cell with vacuum): 5.0 h on 32 vCPUs (AMD EPYC).", "HSE06 single point, with its SCF unconverged, 4 runs (6 k-points, spin-polarised, cell with vacuum): from 8.8 min (42 atoms) to 36 min (56 atoms) on 32 vCPUs (AMD EPYC), summing to 89 min.", "Together these used 439 vCPU-hours.", "These runs were for 5 cuts of its faces together."]}}